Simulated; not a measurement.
{"formula": "Tb2Mn3Cu9P7", "space_group": "P-6", "property": "relaxed structure and formation energy", "method": {"name": "r²SCAN", "program": "our DFT code", "known_error": "On magnetic metals in our tests, it missed measured formation enthalpies by 0.08 eV per atom and volumes by 2% on average. Its competing phases and elements may have used any of our builds. Put on one zero, their energies agreed within 0.13 meV per atom in nine of ten, but about one magnetic run in fifty ended in another state."}, "notes": ["A learned potential took the relaxation's first steps, and DFT finished it. No distortion of lower symmetry was looked for, except any that an order of spins or orbitals brings, so the crystal may be unstable against one.", "The hull is built from a list of measured and predicted phases of these elements, in the same method. Most of those were relaxed by a learned potential and then loosely by DFT, which in a few left the potential's cell as it was.", "The states at the Fermi level are averaged over about 0.1 eV.", "A label such as Tb1 counts that element's sites, in the structure's order.", "Our list of phases has no other structure of this formula, so none was compared.", "Tb is calculated as trivalent, with its 4f electrons held in the core, so their moment and levels are left out. Its PAW file is pslibrary's, regenerated with an added f projector that was set by agreement with VASP.", "Holding 4f in the core leaves false steps in formation energy from one lanthanide to the next. The energy above the hull mostly cancels these steps. A frozen 4f shell overstates the lanthanides' contraction.", "r²SCAN can give a metal moments that are too large, or that the real one lacks, and can choose the wrong order."], "caution": "Some of these results are doubtful; see the notes after them.", "values": {"formation_energy_eV_per_atom": -0.579, "energy_above_hull_meV_per_atom": 0, "band_gap_eV": 0.0, "states_at_fermi_level_per_eV_per_atom": 0.08, "unenhanced_sommerfeld_coefficient_mJ_per_K2_per_mol_of_atoms": 0.19, "density_g_per_cm3": 7.1, "volume_Å3_per_atom": 14.15, "magnetic_order_without_4f_moments": "ferrimagnetic", "kind_of_order_is_decided_in_this_method": false, "net_moment_without_4f_moments_μB_per_formula_unit": 4.83, "dimensions_of_bonding": 3, "is_polar": false, "nearest_neighbours_Å": {"Cu–P": 2.34, "Mn–P": 2.48, "Tb–P": 2.89}, "neighbours": {"Tb1": "6 P at 2.89 Å, 9 Cu (6 at 3.16 and 3 at 3.21 Å), 3 Mn at 3.69 Å and 2 Tb at 3.78 Å [TbP₆ trigonal prism]", "Tb2": "6 P at 2.91 Å, 12 Cu (3 at 3.18, 6 at 3.19 and 3 at 3.28 Å) and 2 Tb at 3.78 Å [TbP₆ trigonal prism]", "Mn": "5 P (1 at 2.48, 2 at 2.63 and 2 at 2.68 Å), 7 Cu at 2.78 to 2.90 Å and 2 Mn at 3.16 Å", "Cu1": "4 P (1 at 2.38, 2 at 2.40 and 1 at 2.44 Å), 4 Cu (2 at 2.66 and 2 at 2.71 Å), 1 Mn at 2.78 Å and 3 Tb (2 at 3.19 and 1 at 3.21 Å) [CuP₄ tetrahedron, angles 104 to 112°]", "Cu2": "4 P (1 at 2.36, 1 at 2.39 and 2 at 2.42 Å), 3 Cu (1 at 2.62 and 2 at 2.71 Å), 2 Mn at 2.90 Å and 3 Tb (2 at 3.16 and 1 at 3.28 Å) [CuP₄ tetrahedron, angles 103 to 114°]", "Cu3": "4 P (1 at 2.34, 1 at 2.37 and 2 at 2.41 Å), 3 Cu (1 at 2.62 and 2 at 2.66 Å), 4 Mn (2 at 2.84 and 2 at 2.86 Å) and 1 Tb at 3.18 Å [CuP₄ tetrahedron, angles 98 to 114°]", "P1": "3 Cu at 2.34 Å and 6 Mn at 2.63 Å [PCu₃Mn₆ tricapped trigonal prism]", "P2": "6 Cu at 2.38 to 2.44 Å, 1 Mn at 2.48 Å and 2 Tb at 2.91 Å", "P3": "5 Cu at 2.36 to 2.40 Å, 2 Mn at 2.68 Å and 2 Tb at 2.89 Å"}, "lowest_mixture_of_other_formulas": [{"formula": "TbCu4P2", "space_group": "P4_2/mnm", "share_of_atoms": 0.667, "formation_energy_eV_per_atom": -0.615, "structure_is_from": "Alexandria"}, {"formula": "MnP", "space_group": "Pnma", "share_of_atoms": 0.238, "formation_energy_eV_per_atom": -0.558, "structure_is_from": "the Materials Project"}, {"formula": "MnCu2P", "space_group": "I4_1/amd", "share_of_atoms": 0.095, "formation_energy_eV_per_atom": -0.297, "structure_is_from": "our own calculations"}], "energy_above_that_mixture_meV_per_atom": -7}, "measured": ["Measured at 173 K: a = 9.602 Å and c = 3.787 Å (Stoyko et al., Inorganic Chemistry, 2013; COD 4333631). The relaxed volume is 1.7% smaller. In the measured cell, the relaxed fractional coordinates put every atom within 0.03 Å of its measured place.", "Measured: volume 14.40 Å³/atom (173 K, diffraction)."], "structure": {"cell": {"a": 9.529, "c": 3.78}, "sites": [["Tb", "1a", 0, 0, 0], ["Tb", "1d", "1/3", "2/3", 0.5], ["Mn", "3j", 0.4464, 0.2055, 0], ["Cu", "3j", 0.0959, 0.7219, 0], ["Cu", "3k", 0.0448, 0.2855, 0.5], ["Cu", "3k", 0.5004, 0.4495, 0.5], ["P", "1f", "2/3", "1/3", 0.5], ["P", "3j", 0.0826, 0.4596, 0], ["P", "3k", 0.2468, 0.2062, 0.5]], "relaxed_in": "r²SCAN", "before_relaxation": {"source": "a measured one from the Crystallography Open Database", "space_group": "P-6", "cell": {"a": 9.602, "c": 3.787}, "sites": [["Tb", "1a", 0, 0, 0], ["Tb", "1d", "1/3", "2/3", 0.5], ["Mn", "3j", 0.4435, 0.2025, 0], ["Cu", "3j", 0.095, 0.7218, 0], ["Cu", "3k", 0.0465, 0.2869, 0.5], ["Cu", "3k", 0.4997, 0.4488, 0.5], ["P", "1f", "2/3", "1/3", 0.5], ["P", "3j", 0.0846, 0.4624, 0], ["P", "3k", 0.2453, 0.2045, 0.5]]}}, "notes_on_the_results": {"notes": ["Through its 6 P, Tb1 shares faces with 2 Tb, edges with 3 Mn and 9 Cu, and corners with 6 Mn and 12 Cu. Through its 6 P, Tb2 shares faces with 2 Tb, edges with 12 Cu, and corners with 6 Mn and 12 Cu. Through its 5 P, Mn shares edges with 1 Tb, 4 Mn and 7 Cu, and corners with 4 Tb, 4 Mn (Mn–P–Mn 139°) and 8 Cu. Through its 4 P, Cu1 shares edges with 3 Tb, 1 Mn and 4 Cu, and corners with 2 Tb, 4 Mn and 10 Cu (Cu–P–Cu 104 to 135°). Through its 4 P, Cu2 shares edges with 3 Tb, 2 Mn and 3 Cu, and corners with 2 Tb, 2 Mn and 12 Cu (Cu–P–Cu 103 to 144°). Through its 4 P, Cu3 shares edges with 1 Tb, 4 Mn and 3 Cu, and corners with 4 Tb, 2 Mn and 10 Cu (Cu–P–Cu 103 to 144°).", "The formation energy is relative to hcp Tb (taken without spin, though weak 5d moments would lower that metal by about 20 meV per atom in r²SCAN with 4f frozen), antiferromagnetic δ-Mn (lower in r²SCAN than its usual form), fcc Cu and black P (measured enthalpies usually start from red P or else from white P, which lies higher).", "The relaxed crystal is itself among the listed phases, and the Materials Project or the COD lists a sample in its space group.", "The magnetic order is undecided, since the lowest states are too close to rank with confidence.", "A non-collinear magnetic order, of which none was calculated, is likely to be lower.", "In its magnetic order, a distortion shifts atoms by up to 0.03 Å, which is averaged out in the structure that is given.", "It has no gap, as the valence and conduction bands overlap, by at least 0.58 eV."]}, "run_times": {"relaxation_and_ground_state": ["The learned potential PET-OMat, first guess at the structure, which DFT may not use (21 atoms): 14 s on 4 vCPUs (AMD EPYC).", "Our DFT code, r²SCAN single point (21 atoms, 54 k-points, spin-polarised): 44 s on 4 vCPUs (AMD EPYC).", "Our DFT code, r²SCAN single point, 13 runs (spin-polarised): from 18 s (21 atoms, 176 k-points, light settings) to 3.9 min (42 atoms, 234 k-points) on 16 vCPUs (AMD EPYC), summing to 15 min.", "Our DFT code, r²SCAN relaxation, 3 runs (spin-polarised): from 47 s (21 atoms, 160 k-points, 6 steps) to 93 s (42 atoms, 72 k-points, 5 steps) on 16 vCPUs (AMD EPYC), summing to 3.7 min.", "Our DFT code, r²SCAN single point with band energies, 3 runs (21 atoms, 468 k-points, spin-polarised): from 1.7 min (bands at 25 k-points) to 2.6 min (bands at 228 k-points) on 16 vCPUs (AMD EPYC), summing to 6.0 min.", "Together these used 6.7 vCPU-hours."]}}